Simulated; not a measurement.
{"formula": "ScTa5Ru6", "space_group": "Cmmm", "property": "Bader charges", "method": {"name": "r²SCAN, with Bader's analysis of the density", "program": "our DFT code", "known_error": "In our tests on over 100 crystals, our DFT code's and VASP's mean charges of an element differed by 0.01 e in the median, and by about 0.3 e at most, in perchlorates, where our DFT code's match a calculation with all the electrons."}, "notes": ["Sites are numbered by element in the order of the structure's list, and are given only where an element's atoms differ by 0.05 e or more.", "A Bader charge is not an oxidation state: in a salt it's usually smaller, and in an alloy it also counts how the atoms share the space.", "Our own script averages the atoms' charges, and gives any maximum of the density on a bond between two like atoms of a non-metal or metalloid to those atoms.", "Electrons between the atoms, as in an electride, count as an atom's unless the density has a maximum there.", "The values leave out spin–orbit coupling.", "The remaining notes are on the crystal's structure and ground state.", "The magnetic orders were compared without spin–orbit coupling, which is strong on Ru, and can change which is lowest."], "caution": "The crystal's structure or ground state is in some doubt; see the notes after the results.", "structure": {"cell": {"a": 4.483, "b": 13.47, "c": 6.274}, "sites": [["Sc", "2a", 0, 0, 0], ["Ta", "2d", 0, 0, 0.5], ["Ta", "4i", 0, 0.3323, 0], ["Ta", "4j", 0, 0.3319, 0.5], ["Ru", "4l", 0, 0.5, 0.2529], ["Ru", "8n", 0, 0.1664, 0.2509]], "relaxed_in": "r²SCAN", "starting_structure": "a calculated one from the Alexandria database"}, "values": {"mean_charges_e": {"Sc": 1.54, "Ta": 1.18, "Ru": -1.24}, "charges_of_unlike_sites_e": {"Ta1": 1.2, "Ta2": 1.14, "Ta3": 1.21}, "mean_basin_volumes_Å3": {"Sc": 9.3, "Ta": 13.7, "Ru": 18.6}}, "ground_state": {"method": "r²SCAN", "program": "our DFT code", "energy_above_hull_meV_per_atom": 62, "magnetic_order": "ferromagnetic", "kind_of_order_is_decided_in_this_method": false}, "notes_on_the_results": {"notes": ["The remaining notes are on the crystal's structure and ground state.", "The magnetic order is undecided, since the lowest states are too close to rank with confidence. DFT often gives a metal weak moments that the real one lacks, so this one's may not be real."]}, "run_times": {"this_property": ["Our DFT code, r²SCAN single point with Bader charges (12 atoms, 480 k-points, spin-polarised): 37 s on 16 vCPUs (AMD EPYC)."]}}